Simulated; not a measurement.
{"formula": "GeV2O4F2", "space_group": "Pnma", "property": "lattice thermal conductivity", "of": {"temperature_K": 600}, "method": {"name": "the phonons' Boltzmann equation with three-phonon, four-phonon and isotope scattering but none by spins, and wave-like tunnelling between branches, on forces from r²SCAN+U", "program": "The DFT code, phono3py 4.13 and FourPhonon 1.3, with our own scripts for the force constants", "known_error": "Our test against measurement left out runs that failed such a check."}, "notes": ["Those differ slightly, which adds to the error of any difference between the runs, and can by itself fail a check.", "The forces are those of the antiferromagnetic state that was calculated, at 0 K. Heat that the spins carry is left out, and so is their scattering of phonons. That scattering would lower the lattice's part, above all where the spins are disordered. In our test at 300 K, MnF₂, MnO and MnTe, and NiO and Fe₂O₃ with a U, came out at 0.7 to 1.4 times their measured conductivities, but Cr₂O₃ at 3.4 times.", "An element's sites are numbered in the order in which the structure lists them.", "Wavevectors q are in the reciprocal axes of the conventional cell.", "The remaining notes are on the crystal's structure and ground state.", "In our tests on oxides, the gap in r²SCAN with a U missed measured ones by 0.5 eV on average, and was about as often too wide as too narrow.", "r²SCAN+U can choose the wrong magnetic order, or give one to a crystal that really has none."], "caution": "Some of these results are doubtful; see the notes after them.", "structure": {"cell": {"a": 9.4, "b": 8.972, "c": 4.9}, "sites": [["Ge", "4c", 0.058, 0.25, 0.102], ["V", "8d", 0.1302, 0.5849, 0.4106], ["O", "4c", 0.2418, 0.25, 0.0528], ["O", "4c", 0.4662, 0.25, 0.7136], ["O", "8d", 0.0048, 0.0909, 0.2871], ["F", "8d", 0.2523, 0.5633, 0.0891]], "relaxed_in": "r²SCAN+U (U = 1 eV on V)", "starting_structure": "a measured one from the Crystallography Open Database"}, "values": {"conductivity_W_per_m_K": null}, "ground_state": {"method": "r²SCAN+U", "program": "dft", "energy_above_hull_meV_per_atom": 0, "magnetic_order": "antiferromagnetic"}, "notes_on_the_results": {"notes": ["The conductivity isn't settled, since the fitted force constants miss the cubic forces by 25.4%, where the limit is 25%. That is a failure of the fit, which in a magnet or a metal can come of the electrons changing their state as the atoms move.", "The solution itself came to 4.61 W/(m K), as a mean over directions. That and the figures below may be far off, and count as no values. The force constants were fitted to the forces in 40 randomly displaced supercells, with Born charges found by perturbation theory with PBEsol+U, on the crystal as relaxed in that, with a U of 2.4 eV on V.", "By direction, the solution came to 5.13 W/(m K) along a, 4.39 along b and 4.30 along c.", "The heat capacity is 3.31 MJ/(m³ K). In displacements as large as classical thermal motion's, the cubic forces are 23% of the harmonic ones. The strongest bonds set that figure, which says little of a loosely held atom. Over all the modes, most of which carry little heat, the phonons' widths are on average 3.2% of their frequencies. Four-phonon collisions make 8% of the scattering of those that carry the heat.", "Half of the heat is carried by phonons below 68 cm⁻¹, and nine tenths below 202, in a spectrum that reaches 820 and whose widest gap runs from 606 to 689. Half is carried by free paths of over 26 nm, in modes that hold 0.52% of the heat capacity. Half is carried by phonons that are faster than 3.6 km/s, and half by those that live longer than 6.2 ps. These medians follow whichever modes still carry the heat, so more scattering can raise them.", "By frequency, in steps of 50 cm⁻¹ from zero, the shares of the heat are 33, 41, 12, 3, 3, 1 and 2%, with 4% above 350. By branch, counted from the lowest at each wavevector, the first 6 carry 29, 21, 23, 4, 4 and 1%, and the other 102 together 17%.", "These are the 8 modes with the largest shares of the heat on this mesh of 175 wavevectors, each with its number of equivalent wavevectors, its frequency, speed and lifetime, and their joint share: branch 3 at q = (1/5, 0, 0), ×2, 49 cm⁻¹, 6.8 km/s, 24 ps, 5.2%; branch 1 at q = (1/5, 1/5, 0), ×4, 37 cm⁻¹, 3.6 km/s, 32 ps, 3.8%; branch 3 at q = (0, 1/5, 0), ×2, 46 cm⁻¹, 6.0 km/s, 15 ps, 2.8%; branch 3 at q = (1/5, 1/5, 0), ×4, 68 cm⁻¹, 6.3 km/s, 7.8 ps, 2.7%; branch 3 at q = (0, 0, 1/7), ×2, 58 cm⁻¹, 5.7 km/s, 11 ps, 2.7%; branch 2 at q = (1/5, 1/5, 1/7), ×8, 54 cm⁻¹, 3.8 km/s, 9.7 ps, 2.5%; branch 1 at q = (1/5, 0, 0), ×2, 29 cm⁻¹, 4.0 km/s, 33 ps, 2.4%; branch 3 at q = (1/5, 0, 1/7), ×4, 79 cm⁻¹, 6.0 km/s, 5.9 ps, 2.3%. The modes nearest Γ also stand for the longer waves that the mesh misses, so their shares, and those of the lowest frequencies, depend on the mesh.", "It would be 7% higher without four-phonon scattering, the same with one isotope of each element, and the same by relaxation times. Tunnelling between modes gives 19% of it, or 0.88 W/(m K), which is left out of the shares of the heat above. Our own correction for the longest sound waves, which phono3py's mesh samples poorly, gives 14% of the conductivity. In grains of 100 nm, whose walls scatter every phonon, it is 3.58 W/(m K), or 78% as much. That includes 0.88 W/(m K) of tunnelling, which was calculated again with the walls' scattering added to the modes' widths. Of the heat in those grains, tunnelling aside, half is carried below 79 cm⁻¹ and nine tenths below 250, and the lowest three branches carry 65%. With tunnelling, the conductivity within such a grain is 3.77 W/(m K) along a, 3.48 along b and 3.48 along c. Tunnelling isn't calculated again for the mean values without four-phonon scattering and with one isotope of each element, but is held at 0.88 W/(m K).", "By the fitted force constants, the lowest optical mode at Γ is 101 cm⁻¹, with 68% of its kinetic energy on F and 17% on V; and the lowest mode of the waves that double the cell, at q = (1/2, 0, 0), is 68 cm⁻¹, moving the atoms mostly along b, with 37% of its kinetic energy on V, 25% on Ge, 22% on O (11% on O3) and 16% on F. A mode can be low because its atoms are heavy, so these shares needn't show which atom is held most loosely.", "A separate calculation of its harmonic spectrum, by frozen waves, found no imaginary mode at its own wavevectors."]}, "run_times": {"this_property": ["Drawing of randomly displaced supercells: 3 s on 4 vCPUs (Intel Xeon).", "r²SCAN+U single point, 4 runs (spin-polarised): from 4.1 min (108 atoms, 2×2×2 k-mesh) to 7.0 min (180 atoms, 4 k-points) on 16 vCPUs (AMD EPYC), summing to 23 min.", "r²SCAN+U single point, 38 runs (spin-polarised): from 2.1 min (108 atoms, 2×2×2 k-mesh) to 15 min (180 atoms, 9 k-points) on 16 vCPUs (AMD EPYC), summing to 4.2 h.", "r²SCAN+U single point, with its SCF unconverged, 2 runs (spin-polarised): 22 min (108 atoms, 2×2×2 k-mesh) and 22 min (144 atoms, 4 k-points) on 16 vCPUs (AMD EPYC).", "r²SCAN+U single point, 2 runs (spin-polarised): 41 min (108 atoms, 2×2×2 k-mesh) and 65 min (144 atoms, 4 k-points) on 32 vCPUs (Intel Xeon).", "PBEsol+U single point, 2 runs (36 atoms, 24 k-points, spin-polarised): 39 to 61 s each on 4 vCPUs (AMD EPYC).", "PBEsol+U single point (36 atoms, 90 k-points, spin-polarised): 71 s on 16 vCPUs (AMD EPYC).", "PBEsol+U search for the lowest filling of the orbitals (36 atoms, 12 k-points, spin-polarised, light settings): 2.9 min on 4 vCPUs (AMD EPYC).", "PBEsol+U relaxation (36 atoms, 24 k-points, spin-polarised, 6 steps): 39 s on 16 vCPUs (AMD EPYC).", "PBEsol+U single point with band energies, 2 runs (36 atoms, 90 k-points, spin-polarised): 41 s (bands at 4 k-points) and 84 s (bands at 54 k-points) on 16 vCPUs (AMD EPYC).", "PBEsol+U DFPT permittivity and Born charges with their ground state (36 atoms, 54 k-points, 96-point k-mesh for the field's response in a reduced basis, spin-polarised): 7.5 min on 32 vCPUs (AMD EPYC).", "phono3py and FourPhonon, phonon Boltzmann transport with three-phonon scattering and randomly sampled four-phonon processes, after a fit of force constants to given forces (36 atoms, 175 three-phonon q-points): 6.7 min on 16 vCPUs (AMD EPYC).", "Together these used 148 vCPU-hours."]}}